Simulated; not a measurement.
{"formula": "Ba2CoBr6", "space_group": "P2_1/c", "property": "orbital make-up of the electronic states", "method": {"name": "r²SCAN+U+rVV10 (U = 2.3 eV on Co), with Löwdin's projections of the states", "program": "our DFT code", "known_error": "In our tests on eleven compounds of Cr to Ni, VASP's U, which acts on other orbitals than our DFT code's, gave the d states 1 to 9 points more of the valence edge, in one made the lowest empty state another band's, and moved the d states' centre up by up to 0.4 eV and the anion's p down by up to 0.6 in the five where those were compared, while another choice of orbitals often changes a share by 10 to 60% of itself."}, "notes": ["Our DFT code projects the states on free atoms' orbitals, made orthogonal by Löwdin's method, and our own script averages over energy, so counts and shares are approximate.", "A shell's centre is the mean energy of the middle 80% of its filled states, over all its element's atoms, and its marks are the means around their 10% and 90% points. Its count includes its share of the bonds, so a formally empty shell has one too.", "Energies are from the valence-band top, and states are counted down to −12 eV, or −17 for Ba 5p and Br 4p. A shell may have gaps between its marks, so its centre is a mean and needn't be a level. Weight in a distant band can pull a mark far out, and the centre too.", "The U lowers the filled states of the shell that it acts on and raises the empty ones, so these figures depend on its size.", "The shares of the highest filled and the lowest empty state are means over any states that are degenerate with them. Those within 0.3 eV can differ, since a flatter band nearby can outweigh that state.", "The rest of the states lies in shells that aren't named, such as most elements' outer s, or in no orbital, as between the atoms. Most metals' empty p shells aren't projected on, so their neighbours' counts and shares take in part of that weight.", "The empty d shell of Ba is projected on for the shares, and not for the counts.", "The d shell of Ba is wide enough to take in part of the neighbours' states, so its weight in the filled states can be too high.", "These states are calculated without spin–orbit coupling, which would split Ba 5p and Br 4p.", "The remaining notes are on the crystal's structure and ground state.", "In our tests on five chlorides and bromides, the gap in r²SCAN with a U was up to 1.5 eV too narrow.", "r²SCAN+U+rVV10 can choose the wrong magnetic order, or give one to a crystal that really has none."], "caution": "The crystal's structure or ground state is in some doubt; see the notes after the results.", "values": {"filled_shells": {"Ba 5p": {"electrons_per_atom": 6.0, "centre_eV": -11.44, "lower_mark_eV": -11.8, "upper_mark_eV": -11.3}, "Co 3d": {"electrons_per_atom": 7.3, "centre_eV": -3.25, "lower_mark_eV": -4.7, "upper_mark_eV": -0.8}, "Br 4p": {"electrons_per_atom": 5.7, "centre_eV": -1.5, "lower_mark_eV": -3.0, "upper_mark_eV": -0.4}}, "shares_within_0.3_eV_of_the_valence_band_top_percent": {"Br 4p": 89, "Co 3d": 8, "Ba 5d": 1, "the rest": 1}, "shares_within_0.3_eV_of_the_conduction_band_bottom_percent": {"Co 3d": 94, "Br 4p": 3, "Ba 5d": 1, "the rest": 2}, "shares_of_the_highest_filled_state_percent": {"Br 4p": 88, "Co 3d": 9, "Ba 5d": 1, "the rest": 1}, "shares_of_the_lowest_empty_state_percent": {"Co 3d": 95, "Br 4p": 3, "Ba 5d": 1, "the rest": 2}}, "structure": {"cell": {"a": 6.874, "b": 8.14, "c": 12.057, "beta": 123.54}, "sites": [["Ba", "4e", 0.287, 0.1025, 0.7431], ["Co", "2a", 0, 0, 0], ["Br", "4e", 0.1665, 0.0136, 0.25], ["Br", "4e", 0.2098, 0.7074, 0.045], ["Br", "4e", 0.3601, 0.1678, 0.0426]], "relaxed_in": "r²SCAN+U+rVV10 (U = 2.3 eV on Co)", "starting_structure": "a calculated one from the Alexandria database"}, "ground_state": {"method": "r²SCAN+U+rVV10", "program": "our DFT code", "energy_above_hull_meV_per_atom": 10, "magnetic_order": "antiferromagnetic"}, "notes_on_the_results": {"notes": ["The highest energy at which Ba 5p holds most of the states is −11.17 eV, and the next band begins 6.45 eV above that.", "The remaining notes are on the crystal's structure and ground state.", "The electrons with a U may settle in several states, and this is the lowest that a search found in this cell."]}, "run_times": {"this_property": ["Our DFT code, r²SCAN+U+rVV10 single point with density of states, 2 runs (18 atoms, 36 k-points, 336-point k-mesh for the density of states, spin-polarised): 3.8 to 5.2 min each on 16 vCPUs (Intel Xeon).", "Of these, the runs added for the analysis of the shells (methods run: r²SCAN+U+rVV10) used 61 vCPU-minutes.", "Of these, the runs added for the analysis of the band edges (methods run: r²SCAN+U+rVV10) used 83 vCPU-minutes.", "A calculation may also rest on runs that weren't added for it."]}}